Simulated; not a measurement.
{"formula": "Cr2O3", "space_group": "R-3c", "property": "the paramagnet's gap, local moments and mass enhancement, from its d electrons' repulsion", "method": {"name": "DFT+DMFT, starting from the crystal as relaxed in r²SCAN+U (U = 1 eV on Cr)", "program": "w2dynamics 1.1.5; Quantum ESPRESSO 7.5; TRIQS 4.0.2", "settings": {"double_counting": "following", "bands": "pbesol", "kelvin": 600, "anion_u": true}, "run_in": "PBEsol+DMFT at 600 K", "by_quantity": ["band gap: PBEsol+DMFT at 600 K, paramagnetic"], "in_general": "Dynamical mean-field theory solves open d shells' density–density repulsion by quantum Monte Carlo, without magnetic order, spin–orbit coupling or correlations between atoms. It starts from DFT, with a fixed U lowering anions' p levels. U is from linear response (±0.5 eV), and J 70% of the atom's. Gaps are mostly within 1 eV of measurement (Fe₂O₃'s is nearly doubled), γ within about threefold. Some Mott insulators stay metallic. This calculation starts from PBEsol's bands. In our tests its gaps on r²SCAN's and PBEsol's bands differed by up to about 0.8 eV, either way. On r²SCAN's its γ was lower in 9 of 10 metals, typically by 15%, and so further below measurement in 8. On r²SCAN's bands over a third of the high-spin oxides of Mn, Fe and Co didn't settle, and so got no values. On PBEsol's, the fluoride MnF₂'s gap is 2 to 4 eV too narrow. Quantum ESPRESSO gives the bands and U. TRIQS gives the orbitals and lattice sums, and w2dynamics the Monte Carlo, which TRIQS repeats. Our own scripts run the loop, fit the self-energy, and derive gaps, masses and γ.", "caveats": ["A broad band may give none, though it holds many states. The gap is found from a self-energy that is continued from imaginary frequencies, so gaps that differ by under about 0.4 eV may differ only by noise.", "Hund's coupling, the double counting and the use of a U on anions were chosen here to suit measured gaps, masses and heat capacities, perhaps including this crystal's."]}, "notes": ["DFT+DMFT of the paramagnet at 600 K, by w2dynamics and TRIQS on Quantum ESPRESSO's PBEsol bands without spin. The p levels are lowered by a fixed U, from linear response in other compounds: 8 eV on O. The d shells have U from linear response and J at 70% of the free atom's: 5.6 and 0.70 eV for Cr."], "structure": {"cell": {"a": 4.966, "c": 13.635}, "sites": [["Cr", "12c", 0, 0, 0.1525], ["O", "18e", 0.3057, 0, 0.25]], "relaxed_in": "r²SCAN+U (U = 1 eV on Cr)", "starting_structure": "a measured one from the Crystallography Open Database"}, "values": {"paramagnet's_state_by_DMFT_(insulator_semimetal_bad_metal_damped_metal_or_Fermi_liquid)": "insulator", "paramagnet's_gap_by_DMFT_in_eV": 2.5, "magnetic_ions'_share_of_the_states_at_the_poorer_edge_of_the_gap_by_DMFT_taken_as_0_if_there_is_no_gap_or_a_wide_band_sets_it_in_%": 83, "mass_enhancement_by_DMFT": null, "electronic_heat_capacity_coefficient_γ_by_DMFT_per_formula_unit_in_mJ/(mol_K²)": null, "paramagnet's_largest_lasting_local_moment_along_one_axis_by_DMFT_in_μB": 2.9, "largest_instantaneous_local_moment_along_one_axis_by_DMFT_in_μB": 3.05}, "notes_on_the_results": {"notes": ["The paramagnet is an insulator, with a gap of 2.5 eV, where the bands have none. In their nearest 0.5 eV, the main bodies of states are 83% Cr d on the filled side and 87% Cr d on the empty one.", "Cr's d shell holds 3.89 electrons with its share of the bonds (4.17 in the bands), and that number fluctuates by ±0.77. Electrons in each orbital, lowest level first (x lies along a, and z at right angles to a and b): t₂g 1.05 × 2; t₂g (dz²) 1.06; eg 0.37 × 2.", "Cr's moment is 3.05 μB at any instant, as a root mean square along one axis, and 2.90 μB of that lasts rather than being screened. Its d states peak at about −5.9, −1.6 and +2.1 eV from the middle of the gap. Peaks that lie over 1 eV away are rough, and may merge. A broad band may give none, though it holds many states. The gap is found from a self-energy that is continued from imaginary frequencies, so gaps that differ by under about 0.4 eV may differ only by noise."]}, "run_times": {"this_calculation": ["Quantum ESPRESSO, DFPT@PBEsol linear-response Hubbard U with its ground state (10 atoms, 1 perturbed atom, coarse k- and q-meshes): 7.8 min on 16 vCPUs (AMD EPYC)."]}}